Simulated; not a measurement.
{"material": "amorphous Hf₀.₈Ga₀.₂O₁.₉ on 4H-SiC", "family": "amorphous insulators on GaN and silicon carbide", "design": {"channel": "4H-SiC", "host": "Hf", "guest": "Ga", "share": 0.2, "nitrogen": 0}, "what": "one cell of amorphous Hf₀.₈Ga₀.₂O₁.₉", "formula": "Ga8Hf32O76", "method": "Quenched from the melt with the learned potential PET-MAD, which also gave the vibrations, and relaxed with its cell in r²SCAN (our DFT code). The gap with vibrations is from one snapshot, so its difference from the gap at rest is noisy. A gap is at Γ. It passes over one filled level for every 20 anions, and up to as many empty ones that are spread over fewer than ten atoms. The optical permittivity is from r²SCAN in VASP.", "check_against_measurements": {"summary": "Barriers for holes were compared with 18 photoemission values from three groups, mostly of simple oxides on GaN. A change of insulator within one group's values was 0.63 eV off, against 1.03 eV for predicting no change, but among the metal oxides alone it was hardly better than predicting no change. Barriers for electrons failed the same check (1.6 eV off, no better than no change), and oxynitrides, the interface's own dipole and the other properties are unchecked.", "properties": {"barrier for holes": {"bar": "missed, with an error in a change of 0.63 eV, where 0.5 was allowed and predicting no change gives 1.03", "least_change_taken_as_resolved": "0.65 eV"}}, "failed": {"barrier for electrons": "an error in a change of 1.63 eV, against a bar of 0.50 and 1.60 for predicting no change"}}, "known_limit": "Against 12 measured cases on GaN and SiC, ten of this method's conduction edges were within about 0.8 eV, as often high as low. MgO's was about 3 eV too low, and that of an oxide of Al and Ti 1.5 eV too high. So a change in the barrier for electrons between insulators was no better than predicting none.", "caveats": ["By our own rule, a cell is partly crystallised if its cations' strongest Bragg peak is over half a perfect crystal's. Glassy ones have 0.15 to 0.4 of it, and some lie between.", "The hybrid's gaps of these glasses can miss those of real films by about 2 eV either way. Silica's is 9.9 eV against a measured 8.9 (Afanas'ev and Stesmans, 2000), and MgO's barriers on GaN are 2.3 eV for holes and 0.1 for electrons, against a measured 1.2 and 2.8 (Supardan and colleagues, 2019)."], "quench_ps": 14.1, "partly_crystallised": false, "density_g_cm3": 8.537, "optical_permittivity_zz": 4.033, "gap_ev": {"r2scan": 4.445, "hse06": 5.535, "dielectric_dependent_pbe0": 6.266, "dielectric_dependent_pbe0_with_vibrations": 6.053}, "cations": {"Ga": {"anions_around": 5.0, "median_bond_angstrom": 1.918}, "Hf": {"anions_around": 6.406, "median_bond_angstrom": 2.117}}, "largest_force_left_ev_angstrom": 0.048, "structure_from_learned_potential": {"lattice_angstrom": [[11.351, 0.0, 0.0], [0.0, 11.351, 0.0], [0.0, 0.0, 11.351]], "sites_fractional": [["O", 0.4075, 0.7204, 0.3568], ["O", 0.2304, 0.4965, 0.5608], ["O", 0.3553, 0.4992, 0.7656], ["O", 0.252, 0.7463, 0.683], ["Hf", 0.3547, 0.576, 0.4462], ["O", 0.206, 0.1613, 0.6274], ["O", 0.9772, 0.7531, 0.5896], ["Hf", 0.754, 0.4017, 0.0677], ["Hf", 0.9092, 0.1419, 0.019], ["Hf", 0.4816, 0.389, 0.812], ["O", 0.4603, 0.3156, 0.6356], ["Ga", 0.7111, 0.5275, 0.8019], ["Hf", 0.1153, 0.6529, 0.6108], ["O", 0.9631, 0.719, 0.311], ["Hf", 0.6034, 0.3438, 0.2901], ["O", 0.1379, 0.2799, 0.4107], ["Hf", 0.8344, 0.7496, 0.6917], ["Hf", 0.7276, 0.0325, 0.2971], ["Hf", 0.0961, 0.6023, 0.3086], ["Hf", 0.8186, 0.4899, 0.4952], ["O", 0.0938, 0.5228, 0.7403], ["O", 0.6487, 0.8399, 0.3129], ["O", 0.6421, 0.9685, 0.9466], ["O", 0.4783, 0.0397, 0.527], ["Hf", 0.0444, 0.1192, 0.7147], ["Hf", 0.0007, 0.3777, 0.8463], ["O", 0.2418, 0.3332, 0.1469], ["O", 0.1994, 0.8653, 0.9654], ["O", 0.179, 0.7827, 0.239], ["O", 0.2846, 0.6445, 0.9158], ["O", 0.4188, 0.4149, 0.9867], ["Ga", 0.9272, 0.2933, 0.2943], ["O", 0.3461, 0.1958, 0.4611], ["O", 0.3799, 0.2435, 0.8247], ["O", 0.7343, 0.0224, 0.4877], ["O", 0.0118, 0.4428, 0.261], ["Hf", 0.5187, 0.5612, 0.043], ["Hf", 0.9118, 0.6363, 0.9614], ["O", 0.0124, 0.0945, 0.5295], ["O", 0.4725, 0.8205, 0.6334], ["O", 0.6705, 0.3941, 0.4662], ["O", 0.738, 0.8004, 0.545], ["O", 0.7947, 0.581, 0.6446], ["O", 0.5971, 0.7376, 0.0688], ["O", 0.391, 0.9321, 0.3124], ["Hf", 0.0277, 0.8963, 0.9155], ["O", 0.7835, 0.0832, 0.1359], ["O", 0.4473, 0.2559, 0.2449], ["O", 0.2288, 0.1051, 0.0233], ["O", 0.9858, 0.7725, 0.0576], ["O", 0.7573, 0.6813, 0.8587], ["O", 0.628, 0.2752, 0.1152], ["Hf", 0.3014, 0.3218, 0.3204], ["Hf", 0.4121, 0.6762, 0.7463], ["O", 0.093, 0.9664, 0.7693], ["O", 0.0482, 0.523, 0.9599], ["Hf", 0.1748, 0.0989, 0.4444], ["O", 0.6189, 0.1727, 0.358], ["O", 0.9088, 0.3298, 0.4732], ["O", 0.6363, 0.4436, 0.9347], ["O", 0.2427, 0.491, 0.3322], ["Ga", 0.2749, 0.8303, 0.373], ["Hf", 0.2552, 0.7242, 0.0719], ["O", 0.8653, 0.1475, 0.3435], ["Ga", 0.2158, 0.5117, 0.8565], ["O", 0.785, 0.3584, 0.2455], ["O", 0.8823, 0.9983, 0.9058], ["O", 0.0276, 0.2224, 0.1682], ["O", 0.7696, 0.5979, 0.3774], ["O", 0.7481, 0.1816, 0.9314], ["O", 0.3806, 0.8698, 0.0883], ["O", 0.4469, 0.1143, 0.9989], ["O", 0.18, 0.3611, 0.925], ["O", 0.0135, 0.1958, 0.8752], ["Hf", 0.7929, 0.7678, 0.3829], ["Hf", 0.3464, 0.9693, 0.9418], ["Hf", 0.4518, 0.0959, 0.3438], ["Hf", 0.849, 0.1542, 0.52], ["O", 0.0114, 0.5351, 0.4895], ["O", 0.4695, 0.5837, 0.5853], ["Ga", 0.5415, 0.4327, 0.5585], ["Hf", 0.6138, 0.9422, 0.6028], ["O", 0.5406, 0.6239, 0.8564], ["Ga", 0.3228, 0.8941, 0.6421], ["O", 0.8586, 0.1121, 0.6952], ["Hf", 0.0938, 0.3856, 0.5429], ["O", 0.1513, 0.5816, 0.1399], ["O", 0.3432, 0.0101, 0.755], ["O", 0.0183, 0.3095, 0.681], ["Ga", 0.1434, 0.0996, 0.1677], ["Hf", 0.0123, 0.8692, 0.2158], ["O", 0.4011, 0.6516, 0.1406], ["Hf", 0.6193, 0.1123, 0.0514], ["O", 0.8583, 0.4764, 0.8487], ["O", 0.2627, 0.1366, 0.2795], ["O", 0.0997, 0.9985, 0.306], ["O", 0.6004, 0.4877, 0.174], ["O", 0.9655, 0.756, 0.8253], ["O", 0.8157, 0.5645, 0.0819], ["O", 0.7156, 0.8767, 0.7515], ["Hf", 0.3262, 0.2557, 0.9989], ["O", 0.8627, 0.9119, 0.2951], ["O", 0.0233, 0.0019, 0.0828], ["O", 0.6231, 0.4336, 0.7076], ["Hf", 0.6164, 0.8027, 0.9052], ["Hf", 0.4957, 0.8119, 0.2162], ["Ga", 0.7454, 0.0539, 0.8144], ["O", 0.1957, 0.6916, 0.4471], ["O", 0.2439, 0.9351, 0.5033], ["O", 0.5667, 0.0166, 0.2013], ["Hf", 0.0875, 0.4102, 0.1036], ["O", 0.6123, 0.0767, 0.7144], ["O", 0.9223, 0.3381, 0.0225], ["O", 0.4452, 0.8281, 0.8629], ["O", 0.4519, 0.4271, 0.3984], ["Hf", 0.3886, 0.1572, 0.6456]]}, "structure_after_r2scan": {"lattice_angstrom": [[11.429, -0.187, 0.18], [-0.187, 11.318, -0.221], [0.18, -0.221, 11.266]], "sites_fractional": [["O", 0.4052, 0.7276, 0.3587], ["O", 0.2248, 0.5098, 0.5613], ["O", 0.3509, 0.4968, 0.765], ["O", 0.2506, 0.7475, 0.6872], ["Hf", 0.3519, 0.583, 0.4492], ["O", 0.2035, 0.1578, 0.6334], ["O", 0.9792, 0.7625, 0.5849], ["Hf", 0.7586, 0.3977, 0.0572], ["Hf", 0.9133, 0.1349, 0.0215], ["Hf", 0.4796, 0.3975, 0.8106], ["O", 0.4593, 0.3171, 0.6343], ["Ga", 0.7178, 0.5244, 0.7991], ["Hf", 0.1086, 0.6607, 0.6184], ["O", 0.9643, 0.7204, 0.3127], ["Hf", 0.6036, 0.3483, 0.287], ["O", 0.1442, 0.2845, 0.4247], ["Hf", 0.8367, 0.7529, 0.6883], ["Hf", 0.7276, 0.0315, 0.2989], ["Hf", 0.0963, 0.6033, 0.3139], ["Hf", 0.8175, 0.4925, 0.487], ["O", 0.0887, 0.5056, 0.7335], ["O", 0.6441, 0.8424, 0.3193], ["O", 0.645, 0.9674, 0.9485], ["O", 0.4823, 0.0452, 0.5301], ["Hf", 0.0438, 0.1056, 0.7135], ["Hf", 0.9978, 0.3666, 0.8458], ["O", 0.2419, 0.335, 0.1485], ["O", 0.2019, 0.8662, 0.9675], ["O", 0.18, 0.7834, 0.2407], ["O", 0.275, 0.6476, 0.9093], ["O", 0.4193, 0.4202, 0.989], ["Ga", 0.922, 0.2933, 0.2907], ["O", 0.345, 0.1947, 0.4626], ["O", 0.3817, 0.2451, 0.8254], ["O", 0.7327, 0.0292, 0.4877], ["O", 0.0126, 0.4407, 0.264], ["Hf", 0.5262, 0.5627, 0.0493], ["Hf", 0.9145, 0.6312, 0.9576], ["O", 0.0129, 0.0895, 0.5263], ["O", 0.4675, 0.8239, 0.63], ["O", 0.666, 0.3997, 0.462], ["O", 0.7444, 0.8036, 0.5427], ["O", 0.8011, 0.5813, 0.6434], ["O", 0.6011, 0.7414, 0.0714], ["O", 0.3861, 0.9387, 0.3118], ["Hf", 0.0341, 0.8896, 0.9132], ["O", 0.7823, 0.0902, 0.1389], ["O", 0.4474, 0.2555, 0.247], ["O", 0.2314, 0.1052, 0.022], ["O", 0.9902, 0.7671, 0.0536], ["O", 0.7612, 0.6796, 0.8602], ["O", 0.6266, 0.2801, 0.1089], ["Hf", 0.2997, 0.3255, 0.3215], ["Hf", 0.407, 0.6784, 0.7502], ["O", 0.0975, 0.9565, 0.7643], ["O", 0.0481, 0.5193, 0.956], ["Hf", 0.175, 0.0998, 0.4444], ["O", 0.62, 0.1754, 0.3515], ["O", 0.9062, 0.3338, 0.4749], ["O", 0.6369, 0.4483, 0.9336], ["O", 0.2449, 0.497, 0.3307], ["Ga", 0.2734, 0.8323, 0.3755], ["Hf", 0.2582, 0.7265, 0.0716], ["O", 0.8668, 0.1481, 0.3472], ["Ga", 0.2097, 0.5074, 0.8538], ["O", 0.7858, 0.3582, 0.2395], ["O", 0.8868, 0.9859, 0.9055], ["O", 0.0272, 0.2204, 0.1655], ["O", 0.7688, 0.5977, 0.3727], ["O", 0.7577, 0.1786, 0.9341], ["O", 0.3834, 0.8713, 0.0867], ["O", 0.4511, 0.1184, 0.0005], ["O", 0.1795, 0.3586, 0.9257], ["O", 0.0184, 0.188, 0.8742], ["Hf", 0.7893, 0.7681, 0.3761], ["Hf", 0.3503, 0.9705, 0.943], ["Hf", 0.4541, 0.1007, 0.3483], ["Hf", 0.8561, 0.156, 0.5266], ["O", 0.0096, 0.5402, 0.4913], ["O", 0.4679, 0.5882, 0.5871], ["Ga", 0.5355, 0.4382, 0.556], ["Hf", 0.6125, 0.943, 0.6031], ["O", 0.5341, 0.6238, 0.857], ["Ga", 0.3203, 0.8946, 0.6423], ["O", 0.861, 0.0915, 0.6951], ["Hf", 0.0847, 0.3937, 0.5526], ["O", 0.1516, 0.5802, 0.1402], ["O", 0.3441, 0.0117, 0.7586], ["O", 0.0013, 0.2949, 0.6767], ["Ga", 0.1414, 0.1002, 0.1672], ["Hf", 0.0139, 0.865, 0.2154], ["O", 0.3997, 0.6544, 0.1362], ["Hf", 0.6206, 0.1114, 0.0552], ["O", 0.8539, 0.4624, 0.8527], ["O", 0.257, 0.142, 0.2779], ["O", 0.0972, 0.9989, 0.3055], ["O", 0.5993, 0.4918, 0.1803], ["O", 0.977, 0.7417, 0.8155], ["O", 0.8163, 0.5631, 0.0812], ["O", 0.7104, 0.8682, 0.7514], ["Hf", 0.3312, 0.2566, 0.0011], ["O", 0.8589, 0.9093, 0.2826], ["O", 0.0239, 0.9986, 0.0816], ["O", 0.6216, 0.4396, 0.7027], ["Hf", 0.6172, 0.7988, 0.9043], ["Hf", 0.4955, 0.8193, 0.2168], ["Ga", 0.7491, 0.0457, 0.8178], ["O", 0.192, 0.6975, 0.4524], ["O", 0.2432, 0.9399, 0.5072], ["O", 0.5685, 0.0094, 0.1999], ["Hf", 0.0918, 0.4102, 0.1013], ["O", 0.6185, 0.0705, 0.7229], ["O", 0.9265, 0.3339, 0.0234], ["O", 0.4494, 0.8296, 0.8625], ["O", 0.447, 0.4319, 0.401], ["Hf", 0.3826, 0.1589, 0.647]]}, "run_times": ["r²SCAN and HSE06 on the channel's crystal in our DFT code (8 atoms): 8 s on 16 vCPUs (Intel Xeon).", "melt, quench and vibrations of the glass with PET-MAD, 6 runs (116 atoms): 2,748 to 3,529 s each on 4 vCPUs (AMD EPYC).", "r²SCAN relaxation of the glass in our DFT code, 6 runs (116 atoms): 183 to 1,103 s each on 16 vCPUs (AMD EPYC).", "levels of the glass in our DFT code, once with HSE06 and twice with dielectric-dependent PBE0, 6 runs (116 atoms): 951 to 1,694 s each on 16 vCPUs (AMD EPYC).", "melt and quench of the insulator on the channel with PET-MAD, 10 runs (267 atoms): 1,238 to 2,472 s each on 16 vCPUs (AMD EPYC).", "r²SCAN relaxation of the stack in our DFT code, 10 runs (363 atoms): 192 to 507 s each on 16 vCPUs (AMD EPYC)."]}